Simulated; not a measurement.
{"formula": "Sb2Te2Se", "space_group": "R-3m", "property": "relaxed structure and ground state", "method": {"name": "OFR2", "program": "VASP 6.6.1", "in_general": "The crystal is relaxed with density functional theory in VASP, a plane-wave PAW code, using OFR2, a meta-GGA functional that takes the density's Laplacian in place of the orbitals' kinetic energy, with spin. DFT starts from a learned potential's guess (PET-MAD or PET-OMat) where that lies near the starting structure, and from the starting structure too where the guess goes far. A few collinear magnetic orders are tried wherever a moment survives, and the relaxation keeps the starting symmetry unless such an order lowers it. All this is at 0 K, for perfectly ordered crystals, without zero-point energy, spin–orbit coupling, a Hubbard U or long-range dispersion forces. VASP gives the energies, forces and stresses, and our own optimiser moves the atoms and the cell, with the stress corrected for the finite cutoff. In our tests 14 of 17 magnets with up to four atoms gave a result, for 4 to 38 core-hours each, and most larger ones hadn't after three hours on 16 CPUs. Its stress missed its energy's slope by enough to move the volumes of elemental H, Mn and Fe by 4 to 5%, and its forces on Zr were noisy by up to 0.08 eV/Å. Two elements that it doesn't take here converged in it to energies that seem too low by over 0.1 eV per atom, and a compound could do the same.", "caveats": ["Spin–orbit coupling, which is left out, may narrow or close this gap. In our tests on 257 tellurides, pooled over methods from PBE and r²SCAN to hybrids and G₀W₀, it took 0.2 eV off the gap in the median, and up to 0.6.", "In our tests this functional took one or more elements, which it isn't run on, to energies that seem too low by over 0.1 eV per atom. A compound could do the same."]}, "values": {"volume_Å3_per_atom": 30.53, "density_g_per_cm3": 6.29, "formation_energy_eV_per_atom": -0.183, "band_gap_eV": 0.09, "least_direct_gap_eV": 0.09, "magnetic_order": "none"}, "structure": {"cell": {"a": 4.183, "c": 30.221}, "sites": [["Sb", "6c", 0, 0, 0.3918], ["Te", "6c", 0, 0, 0.2177], ["Se", "3a", 0, 0, 0]], "relaxed_in": "OFR2", "starting_structure": "a measured one from the Crystallography Open Database", "before_relaxation": {"space_group": "R-3m", "cell": {"a": 4.188, "c": 29.937}, "sites": [["Sb", "6c", 0, 0, 0.3942], ["Te", "6c", 0, 0, 0.2146], ["Se", "3a", 0, 0, 0]]}}, "measured": ["Measured at 302 K: a = 4.188 Å and c = 29.937 Å (Anderson and Krause, Acta Crystallographica B, 1974; COD 9007591). The relaxed volume is 0.7% larger. In the measured cell, the relaxed fractional coordinates put every atom within 0.10 Å of its measured place."], "notes_on_the_results": {"notes": ["Relaxed Sb₂Te₂Se: space group R-3m, 5 atoms in the primitive cell, 30.53 Å³ per atom, 6.29 g/cm³", "Neighbours: Sb has 3 Te at 2.97 Å and 3 Se at 2.99 Å [SbTe₃Se₃ octahedron]. Te has 3 Sb at 2.97 Å. Se has 6 Sb at 2.99 Å.", "The strongest bonds, judged by their lengths, form layers, and the shortest contact between those is Te–Te at 3.92 Å.", "DFT ends in this structure both from the starting structure and from a learned potential's guess.", "Formation energy: −0.183 eV per atom, from rhombohedral Sb (space group R-3m), trigonal Te (space group P3_121) and trigonal Se (space group P3_121).", "Magnetism: no moments survive from a start with parallel spins.", "Band gap (OFR2): 0.09 eV, direct, at Γ. Spin–orbit coupling, which is left out, may narrow or close this gap. In our tests on 257 tellurides, pooled over methods from PBE and r²SCAN to hybrids and G₀W₀, it took 0.2 eV off the gap in the median, and up to 0.6."]}, "run_times": {"this_calculation": ["VASP, OFR2 single point, 2 runs (5 atoms, 49 k-points, spin-polarised, light settings): 58 to 65 s each on 4 vCPUs (AMD EPYC).", "The learned potential PET-OMat, finite-difference Hessian to precondition DFT's relaxation, 4 runs (5 atoms): 9 to 10 s each on 4 vCPUs (AMD EPYC), summing to 39 s.", "VASP, OFR2 relaxation, 3 runs (5 atoms): from 4.0 min (144 k-points, 4 steps) to 7.0 min (392 k-points, 3 steps) on 16 vCPUs (AMD EPYC), summing to 18 min.", "VASP, OFR2 relaxation (5 atoms, 50 k-points, 4 steps): 3.5 min on 4 vCPUs (AMD EPYC).", "VASP, OFR2 single point with band energies (5 atoms, 392 k-points, bands at 94 k-points): 3.0 min on 16 vCPUs (AMD EPYC).", "Together these used 6.0 vCPU-hours."]}}